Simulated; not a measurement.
{"formula": "Pb4O(BO3)(PO4)", "space_group": "P2_1/c", "property": "relaxed structure and formation energy", "method": {"name": "r²SCAN", "program": "dft", "known_error": "On oxides and halides in our tests, it missed measured formation enthalpies by 0.07 eV per atom and volumes by 1% on average. Its competing phases and elements may have used any of our builds. Put on one zero, their energies agreed within 0.13 meV per atom in nine of ten, but about one magnetic run in fifty ended in another state."}, "notes": ["A learned potential took the relaxation's first steps, and DFT finished it. No distortion of lower symmetry was looked for, except any that an order of spins or orbitals brings, so the crystal may be unstable against one.", "The values with spin–orbit coupling rest on a further run, with no atom moved. All the others leave it out. In our tests on four compounds of Pb, formation energies lay 0.12 eV per atom below measured enthalpies on average without the coupling, and 0.03 below with it.", "The hull is built from a list of measured and predicted phases of these elements, in the same method. Most of those were relaxed by a learned potential and then loosely by DFT, which in a few left the potential's cell as it was.", "Without spin–orbit coupling, which lowers free atoms of Tl, Pb, Bi and Po, the cohesive energy is too high.", "A label such as Pb1 counts that element's sites, in the structure's order.", "Our list of phases has no other structure of this formula, so none was compared.", "The gap in r²SCAN is typically 20 to 30% too narrow, by our tests.", "With spin–orbit coupling a gap in r²SCAN is usually too narrow, so it needn't be nearer the real one than the gap without."], "caution": "Some of these results are doubtful; see the notes after them.", "values": {"formation_energy_eV_per_atom": -1.896, "energy_above_hull_meV_per_atom": 0, "cohesive_energy_eV_per_atom": 5.01, "band_gap_eV": 3.25, "gap_is_direct": false, "least_direct_gap_eV": 3.38, "density_g_per_cm3": 7.72, "volume_Å3_per_atom": 15.34, "magnetic_order": "none", "formation_energy_with_spin_orbit_eV_per_atom": -1.809, "band_gap_with_spin_orbit_eV": 3.02, "least_direct_gap_with_spin_orbit_eV": 3.15, "dimensions_of_bonding": 3, "is_polar": false, "nearest_neighbours_Å": {"B–O": 1.37, "P–O": 1.54, "Pb–O": 2.24}, "neighbours": {"Pb1": "5 O at 2.37 to 2.81 Å [1 more O at 3.04 Å]", "Pb2": "5 O at 2.24 to 2.85 Å [1 more O at 3.06 Å]", "Pb3": "7 O (4 at 2.29 to 2.65 and 3 at 3.01 to 3.08 Å) [1 more O at 3.27 Å]", "Pb4": "6 O at 2.37 to 2.93 Å [1 more O at 3.14 Å]", "B": "3 O (1 at 1.37 and 2 at 1.39 Å)", "P": "4 O (2 at 1.54 and 2 at 1.55 Å)", "O1": "1 B at 1.39 Å and 3 Pb (1 at 2.37, 1 at 2.40 and 1 at 2.85 Å)", "O2": "1 B at 1.37 Å and 2 Pb at 2.36 and 2.81 Å", "O3": "1 B at 1.39 Å and 3 Pb (1 at 2.37, 1 at 2.46 and 1 at 2.65 Å)", "O4": "4 Pb at 2.24 to 2.42 Å", "O5 and O6": "1 P at 1.55 Å and 2 Pb at 2.48 to 2.68 Å", "O7": "1 P at 1.54 Å and 2 Pb at 2.55 and 2.93 Å", "O8": "1 P at 1.54 Å and 3 Pb (1 at 2.39, 1 at 2.77 and 1 at 3.01 Å)"}, "shortest_distances_of_other_pairs_Å": {"Pb–B": 3.2, "Pb–P": 3.39, "Pb–Pb": 3.54}, "lowest_mixture_of_other_formulas": [{"formula": "Pb8O5(PO4)2", "space_group": "C2/m", "share_of_atoms": 0.411, "formation_energy_eV_per_atom": -1.719, "structure_is_from": "the Materials Project"}, {"formula": "Pb2B2O5", "space_group": "P1", "share_of_atoms": 0.321, "formation_energy_eV_per_atom": -2.056, "structure_is_from": "the Materials Project"}, {"formula": "Pb4O(PO4)2", "space_group": "P2_1/c", "share_of_atoms": 0.268, "formation_energy_eV_per_atom": -1.965, "structure_is_from": "the Materials Project"}], "energy_above_that_mixture_meV_per_atom": -3}, "measured": ["Measured at an unlisted temperature: a = 10.202 Å, b = 7.005 Å, c = 12.921 Å and β = 113.06° (Wang et al., Dalton Transactions, 2014; COD 7031515). The relaxed volume is 1.1% larger. In the measured cell, the relaxed fractional coordinates put every atom within 0.11 Å of its measured place.", "Measured: volume 15.17 Å³/atom (296 K, diffraction)."], "structure": {"cell": {"a": 10.202, "b": 7.029, "c": 13.004, "beta": 112.93}, "sites": [["Pb", "4e", 0.0465, 0.1966, 0.4247], ["Pb", "4e", 0.2594, 0.0086, 0.7938], ["Pb", "4e", 0.2724, 0.5085, 0.7688], ["Pb", "4e", 0.3662, 0.7278, 0.0674], ["B", "4e", 0.0398, 0.7396, 0.3585], ["P", "4e", 0.3974, 0.2503, 0.1031], ["O", "4e", 0.0251, 0.126, 0.5983], ["O", "4e", 0.0347, 0.0973, 0.2123], ["O", "4e", 0.1851, 0.7484, 0.8859], ["O", "4e", 0.2098, 0.7202, 0.1639], ["O", "4e", 0.2941, 0.0821, 0.0917], ["O", "4e", 0.3242, 0.1093, 0.5055], ["O", "4e", 0.4323, 0.1417, 0.7141], ["O", "4e", 0.4627, 0.6767, 0.4022]], "relaxed_in": "r²SCAN", "before_relaxation": {"source": "a measured one from the Crystallography Open Database", "space_group": "P2_1/c", "cell": {"a": 10.202, "b": 7.005, "c": 12.921, "beta": 113.06}, "sites": [["Pb", "4e", 0.0491, 0.1988, 0.4258], ["Pb", "4e", 0.2592, 0.0092, 0.7933], ["Pb", "4e", 0.2692, 0.5084, 0.7659], ["Pb", "4e", 0.37, 0.7274, 0.0686], ["B", "4e", 0.042, 0.73, 0.3655], ["P", "4e", 0.3992, 0.2498, 0.1018], ["O", "4e", 0.0271, 0.133, 0.5971], ["O", "4e", 0.0291, 0.089, 0.2056], ["O", "4e", 0.1854, 0.7497, 0.8871], ["O", "4e", 0.2088, 0.7177, 0.1629], ["O", "4e", 0.2937, 0.0859, 0.0881], ["O", "4e", 0.3278, 0.1157, 0.5032], ["O", "4e", 0.4342, 0.14, 0.712], ["O", "4e", 0.4651, 0.674, 0.4047]]}}, "notes_on_the_results": {"notes": ["Through its 5 to 7 O, each Pb shares faces with 0 to 3 Pb, edges with 1 to 3 Pb and 0 to 1 P, and corners with 2 to 4 Pb, 1 to 3 B and 1 to 4 P. Through its 3 O, B shares corners with 8 Pb. Through its 4 O, P shares an edge with 1 Pb, and corners with 9 Pb.", "The formation energy is relative to fcc Pb, α-rhombohedral B, black P (measured enthalpies usually start from red P or else from white P, which lies higher) and O₂ molecules.", "The relaxed crystal is itself among the listed phases, one from the Materials Project, and the Materials Project or the COD lists a sample in its space group.", "No moments survive from a start with parallel spins.", "The band gap is indirect, from a point near k = (0.5, 0.24, 0) to Γ. The least direct gap lies at Γ. Here k is in the reciprocal axes of the conventional cell.", "Its band edges weren't searched for again with spin–orbit coupling, so its gap with that may be too wide."]}, "run_times": {"relaxation_and_ground_state": ["The learned potential PET-MAD, first guess at the structure, which DFT may not use (56 atoms): 16 s on 4 vCPUs (AMD EPYC).", "r²SCAN single point, 2 runs (56 atoms): 15 s (12 k-points, spin-polarised) and 27 s (50 k-points) on 16 vCPUs (AMD EPYC).", "r²SCAN single point (56 atoms, 9 k-points): 26 s on 4 vCPUs (AMD EPYC).", "r²SCAN relaxation (56 atoms, 12 k-points, 7 steps): 24 s on 16 vCPUs (AMD EPYC).", "r²SCAN single point with band energies, 3 runs (56 atoms, 12 k-points): from 13 s (bands at 8 k-points) to 50 s (bands at 60 k-points) on 16 vCPUs (AMD EPYC), summing to 87 s.", "r²SCAN+SOC single point with band energies (56 atoms, 9 k-points, bands at 14 k-points): 67 s on 16 vCPUs (AMD EPYC).", "Together these used 61 vCPU-minutes."]}}